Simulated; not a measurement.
{"material": "amorphous Ge₃₄As₂₆Te₄₀", "nominal_atomic_percent": {"As": 26.0, "Ge": 34.0, "Te": 40.0}, "how_its_cells_were_made": "A learned potential (a NEP) cooled 6 melts of about 100 atoms (starting temperature 1200 K) at 0.7 K/ps, under 0.3 GPa, and another, PET-MAD, annealed them. VASP, in r²SCAN+rVV10 without spin, then relaxed each glass's atoms and volume at 0 K. The melts were cooled under a load, which was chosen to bring six trial glasses near their measured densities. So fast a quench leaves more disorder than a real glass has, and the composition may really crystallise or unmix.", "cell": "Number 3 of 6. One cell's values scatter about the glass's.", "atoms_in_the_cell": {"As": 26, "Ge": 34, "Te": 40}, "structure": {"method": "A learned potential's quench, last relaxed in r²SCAN+rVV10 by our DFT code.", "cubic_cell_side_angstrom": 14.394, "positions_angstrom": {"As": [[10.19, 2.37, 2.3], [13.48, 1.25, 3.47], [2.79, 0.01, 4.83], [6.7, 14.38, 7.51], [1.37, 4.46, 4.74], [10.31, 2.64, 14.19], [13.39, 0.01, 14.12], [4.52, 1.75, 13.71], [13.54, 7.08, 6.26], [11.77, 4.09, 5.8], [8.83, 6.01, 4.16], [9.61, 5.16, 6.4], [3.52, 4.38, 11.57], [6.87, 2.59, 4.63], [8.19, 14.0, 4.58], [12.37, 13.98, 1.98], [14.04, 12.49, 3.05], [0.41, 6.6, 4.1], [10.58, 5.09, 14.26], [3.1, 11.67, 2.8], [3.64, 9.67, 13.53], [6.86, 2.39, 14.26], [13.8, 10.03, 3.07], [1.57, 10.4, 4.3], [1.38, 0.28, 0.17], [4.72, 0.08, 9.09]], "Ge": [[4.98, 7.97, 10.81], [2.19, 5.21, 6.89], [8.87, 10.38, 12.93], [1.34, 12.49, 1.3], [1.19, 1.6, 2.22], [8.6, 2.93, 6.31], [7.74, 8.88, 3.32], [8.55, 10.72, 7.08], [8.27, 5.87, 13.45], [8.29, 3.84, 3.02], [7.82, 12.69, 13.3], [0.15, 0.4, 9.13], [11.74, 5.36, 12.11], [3.28, 7.21, 14.16], [7.46, 12.37, 8.85], [10.94, 13.07, 8.96], [5.86, 3.63, 10.26], [1.8, 3.39, 10.0], [5.79, 13.01, 3.92], [11.73, 8.71, 4.72], [9.57, 12.07, 5.27], [4.31, 10.09, 1.45], [3.31, 2.0, 3.46], [11.89, 9.07, 13.93], [3.48, 13.68, 7.07], [14.07, 9.13, 0.78], [2.41, 8.06, 4.34], [12.45, 10.34, 7.69], [3.63, 4.51, 3.39], [12.77, 2.39, 14.15], [12.53, 3.53, 8.16], [5.29, 12.18, 10.01], [8.7, 6.8, 11.03], [0.37, 14.35, 5.45]], "Te": [[3.5, 7.45, 6.66], [7.91, 3.35, 12.04], [12.44, 7.84, 11.67], [8.01, 1.99, 8.68], [4.9, 11.63, 6.2], [0.81, 10.96, 13.64], [0.3, 2.11, 7.14], [10.39, 8.74, 7.29], [13.75, 3.67, 12.1], [11.17, 6.58, 3.14], [4.4, 7.73, 2.62], [0.0, 5.63, 8.4], [0.32, 9.18, 7.23], [2.64, 6.85, 11.32], [11.26, 11.51, 13.38], [13.81, 3.57, 1.9], [9.43, 8.35, 0.26], [12.54, 11.24, 10.06], [5.63, 4.82, 5.27], [10.75, 1.6, 5.73], [6.69, 11.16, 1.98], [6.03, 8.4, 13.14], [3.0, 3.85, 14.09], [10.04, 10.4, 3.32], [3.74, 3.52, 8.09], [10.47, 5.17, 9.78], [8.75, 0.16, 2.08], [1.07, 12.66, 7.81], [6.96, 9.0, 5.93], [3.97, 10.0, 9.41], [12.2, 0.67, 10.2], [6.55, 6.23, 9.45], [8.77, 9.38, 10.46], [6.41, 4.53, 1.33], [0.63, 6.77, 0.52], [5.3, 12.77, 12.52], [2.0, 0.87, 10.87], [4.64, 0.5, 1.67], [12.08, 12.4, 6.02], [8.86, 13.4, 10.84]]}}, "density": {"method": "The volume that VASP's r²SCAN+rVV10 gave after the learned potential's quench.", "known_error": "It was about 4% under the measured density in 32 chalcogenide glasses and films.", "g_per_cm3": 5.3}, "thermal_conductivity": {"method": "Calculated by the harmonic theory of Allen and Feldman, in r²SCAN+rVV10 without spin, by our plane-wave PAW DFT code. That relaxed the cell's atoms again at its volume, to 0.003 eV/Å, and found its force constants by perturbation theory, at 300 eV and Γ. They were interpolated to 4×4×4 wavevectors. The long-ranged forces of the Born charges are left out in this cell, where the filled and empty levels at that k-point, which may be a defect's, lie within 0.5 eV, and the levels there are smeared by 0.05 eV. A mode's diffusivity sums its couplings to the others by the heat flux, and we gave that sum's delta function a Gaussian's standard deviation of 0.37 meV, which is four spacings of the lower half of the modes. The modes have Bose–Einstein statistics, and the structure is frozen at every temperature. Anharmonicity, the long free paths of sound waves, any electrons' heat and a film's interfaces are left out.", "known_error": "It usually reads low, and it failed its check on changes. For about 35 chalcogenide glasses and films at room temperature, it gave a median of about 0.75 of the measured value, and 0.6 to 1.15 for eight in ten. Most bulk selenides read about 0.7, as did Ge₂Sb₂Te₅, the best-measured film, while one laboratory's films and two Te-rich glasses mostly read high. It followed the changes among bulk Ge–Ga–Se glasses, but among like tellurides it did worse than assuming none. Other temperatures are unchecked, and many such glasses soften or crystallise below 600 K.", "at_300_k_w_per_m_k": 0.157, "along_x_y_and_z_at_300_k_w_per_m_k": [0.169, 0.155, 0.147], "by_temperature_w_per_m_k": {"100 K": 0.144, "150 K": 0.152, "200 K": 0.155, "250 K": 0.156, "300 K": 0.157, "400 K": 0.158, "500 K": 0.158, "600 K": 0.158}}, "run_times": ["r²SCAN+rVV10 relaxation, perturbation theory and Allen–Feldman sums in our DFT code (100 atoms): 1,002 s on 16 vCPUs (AMD EPYC)."]}